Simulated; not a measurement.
{"formula": "Mg5Tl2", "space_group": "Ibam", "property": "orbital make-up of the electronic states", "method": {"name": "r²SCAN, with Löwdin's projections of the states", "program": "our DFT code", "known_error": "In our tests on 61 crystals, our DFT code and VASP agreed within 0.05 eV on a centre and 1 point on a share nine times in ten, but another choice of orbitals often changes a share by 10 to 60% of itself, and typically moves a centre by 0.1 eV, or by 0.3 for an early metal's d and 0.7 for a metal's p."}, "notes": ["Our DFT code projects the states on free atoms' orbitals, made orthogonal by Löwdin's method, and our own script averages over energy, so counts and shares are approximate.", "A shell's centre is the mean energy of the middle 80% of its filled states, over all its element's atoms, and its marks are the means around their 10% and 90% points. Its count includes its share of the bonds, so a formally empty shell has one too.", "Energies are from the Fermi level, and states are counted down to −17 eV. A shell may have gaps between its marks, so its centre is a mean and needn't be a level. Weight in a distant band can pull a mark far out, and the centre too.", "Densities of states are of both spins, and are converged to about 5%, except beside narrow peaks and in dips. Those at the Fermi level are averaged over about 0.1 eV, so beside a steep edge they take in its tail.", "These states are calculated without spin–orbit coupling, which would split Tl 6p."], "caution": "Some of these results are doubtful; see the notes after them.", "structure": {"cell": {"a": 7.288, "b": 14.119, "c": 6.243}, "sites": [["Mg", "4a", 0, 0, 0.25], ["Mg", "8g", 0, 0.2318, 0.25], ["Mg", "8j", 0.1641, 0.4114, 0], ["Tl", "8j", 0.2313, 0.6216, 0]], "relaxed_in": "r²SCAN", "starting_structure": "a calculated one from the Materials Project"}, "values": {"filled_shells": {"Tl 6s": {"electrons_per_atom": 1.7, "centre_eV": -7.21, "lower_mark_eV": -8.6, "upper_mark_eV": -3.0}, "Tl 6p": {"electrons_per_atom": 3.9, "centre_eV": -2.43, "lower_mark_eV": -4.6, "upper_mark_eV": -0.6}}, "states_at_the_fermi_level_per_eV_per_atom": 0.34, "mean_states_per_eV_per_atom_in_ranges_from_the_fermi_level": {"−1.5 to 0 eV": 0.36, "−0.3 to 0 eV": 0.33, "0 to 0.3 eV": 0.31, "0 to 1.5 eV": 0.33}, "shares_at_the_fermi_level_percent": {"Tl 6p": 52, "Tl 6s": 3, "the rest": 45}, "states_at_the_fermi_level_per_eV_per_atom_of_its_element": {"Tl 6s": 0.035, "Tl 6p": 0.62}}, "ground_state": {"method": "r²SCAN", "program": "our DFT code", "energy_above_hull_meV_per_atom": 0, "magnetic_order": "none"}, "notes_on_the_results": {"notes": ["Within 1.5 eV of the Fermi level the density of states, per eV and atom and averaged over about 0.1 eV, is highest (0.41) at the upper end of that range. Within 1.5 eV of the Fermi level it is lowest (0.25) at +0.30 eV.", "The rest of the states lies in shells that aren't named, such as most elements' outer s, or in no orbital, as between the atoms. At the Fermi level it is so large that the named shells are a poor description. Most metals' empty p shells aren't projected on, so their neighbours' counts and shares take in part of that weight."]}, "run_times": {"this_property": ["Our DFT code, r²SCAN single point with density of states (14 atoms, 6×6×6 k-mesh, 12×12×12 k-mesh for the density of states): 37 s on 16 vCPUs (AMD EPYC)."]}}